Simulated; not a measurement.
{"formula": "ScCu4Si2", "space_group": "P4_2/mnm", "property": "plasma frequency and Fermi velocity", "method": {"name": "r²SCAN", "program": "The DFT code and BoltzTraP2 26.3.1", "known_error": "In our tests on 28 metals, its plasma frequencies missed the measured ones by 13% in the median and were mostly too high, most of all in the magnets Fe and FeSn, at 1.7 and 2.6 times the measured."}, "notes": ["BoltzTraP2 interpolated the bands from 1785 irreducible k-points. The sums over the Fermi surface are at 300 K, without spin–orbit coupling. The plasma frequency is Drude's, unscreened. All electrons are taken to have one mean free path λ, which isn't calculated. Correlations that make electrons heavier are left out."], "values": {"plasma_frequency_eV": 3.83, "rms_fermi_velocity_1e5_m_per_s": 4.58, "resistivity_times_mean_free_path_1e-16_ohm_m2": 16.5, "lowest_plasma_frequency_eV": 3.28, "highest_plasma_frequency_eV": 4.73, "resistivity_times_mean_free_path_along_best_axis_1e-16_ohm_m2": 11.6, "resistivity_times_mean_free_path_along_worst_axis_1e-16_ohm_m2": 20.9}, "structure": {"cell": {"a": 7.062, "c": 3.798}, "sites": [["Sc", "2a", 0, 0, 0], ["Cu", "8i", 0.1555, 0.5925, 0], ["Si", "4f", 0.2838, 0.2838, 0]], "relaxed_in": "r²SCAN", "starting_structure": "a calculated one from the Alexandria database"}, "ground_state": {"method": "r²SCAN", "program": "dft", "energy_above_hull_meV_per_atom": 13, "magnetic_order": "none"}, "notes_on_the_results": {"notes": ["The plasma frequency is 3.28 eV in the ab plane and 4.73 along c, with a root mean square of 3.83. On their own k-mesh, these sums have 0.36 states per eV and atom at the Fermi level.", "The resistivity times λ is 20.9 × 10⁻¹⁶ Ω m² in the ab plane and 11.6 along c, with a harmonic mean of 16.5."]}, "run_times": {"this_property": ["r²SCAN single point with band energies (14 atoms, 224 k-points, bands at 54 k-points): 24 s on 4 vCPUs (AMD EPYC).", "r²SCAN single point with band energies, 10 runs (14 atoms, 224 k-points): from 12 s (bands at 120 k-points) to 29 s (bands at 595 k-points) on 16 vCPUs (AMD EPYC), summing to 3.4 min.", "BoltzTraP2, band interpolation and Boltzmann transport, 5 runs (14 atoms, 7 bands): from 4 s (54 irreducible k-points) to 36 s (1,785 irreducible k-points) on 4 vCPUs (AMD EPYC), summing to 60 s.", "Together these used 59 vCPU-minutes."]}}